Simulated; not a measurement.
{"formula": "Tl3Cd2SnF9", "space_group": "P-3m1", "property": "Mössbauer parameters", "of": {"nucleus": "119Sn"}, "method": {"name": "r²SCAN", "program": "dft", "known_error": "In our tests its isomer shifts missed 27 measured ones by 0.12 mm/s on average, and its splittings were typically a quarter off, and too large for tin(II)."}, "notes": ["The parameters are for atoms at rest. Velocities are for the γ ray of 23.87 keV. The splitting has the sign of eQVzz, for the excited level's tabulated quadrupole moment Q of −132 mb (Stone, IAEA, INDC(NDS)-0833, 2021).", "The isomer shift is against CaSnO₃ or SnO₂, from the density at the nucleus by a straight line that is fitted to the measured shifts of 27 sites. How well it ranks similar crystals hasn't been tested.", "Spin–orbit coupling is left out, which can move the gradients at and beside Tl and Sn. In our tests it moved some heavy elements' by next to nothing, and Bi's in Bi₂Se₃ by over half.", "The remaining notes are on the crystal's structure and ground state.", "Without spin–orbit coupling, the gap in r²SCAN of a halide of Tl or Pb is typically about 10% too narrow.", "With spin–orbit coupling a gap in r²SCAN is usually too narrow, so it needn't be nearer the real one than the gap without."], "structure": {"cell": {"a": 6.276, "c": 8.029}, "sites": [["Tl", "1a", 0, 0, 0], ["Tl", "2d", "1/3", "2/3", 0.2825], ["Cd", "2d", "1/3", "2/3", 0.8343], ["Sn", "1b", 0, 0, 0.5], ["F", "3e", 0.5, 0, 0], ["F", "6i", 0.1627, 0.8373, 0.6904]], "relaxed_in": "r²SCAN", "starting_structure": "a calculated one from the Alexandria database"}, "values": {"sites": {"Sn": {"isomer_shift_mm_per_s": 4.36, "quadrupole_splitting_mm_per_s": 0.35, "Vzz_1e21_V_per_m2": -4.19, "asymmetry": 0, "Vzz_axis": "along c"}}}, "ground_state": {"method": "r²SCAN", "program": "dft", "energy_above_hull_meV_per_atom": 62, "magnetic_order": "none"}, "notes_on_the_results": {"notes": ["By Löwdin's projections, Sn's valence shell holds 1.80 s and 0.96 p electrons, of which the p orbital along the axis of Vzz holds 0.34 electrons, and the two across it 0.31 each on average. These counts move charge from anions to cations, so they compare only between sites with like neighbours, and to about 0.03 electron. In our tests an imbalance of under 0.2 electron followed the gradient poorly. In a few test crystals an s electron was worth about +3.6 mm/s of shift, and a p electron −0.4."]}, "run_times": {"this_property": ["r²SCAN single point with electric field gradients (15 atoms, 144 k-points): 14 s on 4 vCPUs (Intel Xeon).", "r²SCAN single point (15 atoms, 144 k-points): 24 s on 4 vCPUs (Intel Xeon).", "Together these used 2.5 vCPU-minutes."]}}